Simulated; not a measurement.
{"formula": "Sr2Pt4AlSi3", "space_group": "P-4m2", "property": "electric field gradients and quadrupole couplings", "method": {"name": "r²SCAN", "program": "dft", "known_error": "These runs use's own PAW data, which differ from the ground state's."}, "notes": ["The gradients are for atoms at rest. Vzz is the tensor's principal value of largest size. A coupling is the size of eQVzz/h, for the isotope's tabulated quadrupole moment Q (Stone, IAEA, INDC(NDS)-0833, 2021). A site's number counts its element's sites in the structure's order.", "Spin–orbit coupling is left out, which can move the gradients at and beside Pt. In our tests it moved some heavy elements' by next to nothing, and Bi's in Bi₂Se₃ by over half."], "caution": "Some of these results are doubtful; see the notes after them.", "structure": {"cell": {"a": 4.293, "c": 10.08}, "sites": [["Sr", "2g", 0, 0.5, 0.25], ["Pt", "1a", 0, 0, 0], ["Pt", "1b", 0.5, 0.5, 0], ["Pt", "2g", 0, 0.5, 0.6307], ["Al", "1c", 0.5, 0.5, 0.5], ["Si", "1d", 0, 0, 0.5], ["Si", "2g", 0, 0.5, 0.8753]], "relaxed_in": "r²SCAN", "starting_structure": "a calculated one from the Alexandria database"}, "values": {"sites": {"Sr": {"Vzz_1e21_V_per_m2": 2.68, "asymmetry": 0.14, "isotope": "87Sr", "quadrupole_coupling_size_MHz": 19.8, "highest_NQR_line_MHz": 3.29}, "Pt1": {"Vzz_1e21_V_per_m2": 8.16, "asymmetry": 0.0, "Vzz_axis": "along c"}, "Pt2": {"Vzz_1e21_V_per_m2": 7.43, "asymmetry": 0.0, "Vzz_axis": "along c"}, "Pt3": {"Vzz_1e21_V_per_m2": 16.6, "asymmetry": 0.32, "Vzz_axis": "at right angles to c"}, "Al": {"Vzz_1e21_V_per_m2": -0.77, "asymmetry": 0.0, "isotope": "27Al", "quadrupole_coupling_size_MHz": 2.72, "highest_NQR_line_MHz": 0.815}, "Si1": {"Vzz_1e21_V_per_m2": -1.64, "asymmetry": 0.0}, "Si2": {"Vzz_1e21_V_per_m2": -0.96, "asymmetry": 0.25}}}, "ground_state": {"method": "r²SCAN", "program": "dft", "energy_above_hull_meV_per_atom": 47, "magnetic_order": "none"}, "notes_on_the_results": {"notes": ["By Löwdin's projections in the DFT code, Pt1's d orbitals hold 9.00 electrons, and dxy + dx²−y² − (dxz + dyz)/2 − dz² is −0.07, with z along the axis of Vzz; Pt2's d orbitals hold 9.00 electrons, and dxy + dx²−y² − (dxz + dyz)/2 − dz² is −0.05, with z along the axis of Vzz; Pt3's d orbitals hold 9.01 electrons, and dxy + dx²−y² − (dxz + dyz)/2 − dz² is −0.02, with z along the axis of Vzz. These counts move charge from anions to cations, so they compare only between sites with like neighbours, and to about 0.03 electron. A positive imbalance makes Vzz more positive, but uneven p orbitals, which aren't counted, often outweigh it.", "The gradient at Pt1, Pt2 and Pt3 is what is left of large parts that cancel.", "At Sr, Al, Si1 and Si2, a coarser mesh of k-points may change the gradient by up to a quarter, or by 0.04 × 10²¹ V/m² where it is small.", "We haven't compared a gradient at Pt1, Pt2 and Pt3 with measurement, so the known error doesn't cover it."]}, "run_times": {"this_property": ["r²SCAN single point with electric field gradients (10 atoms, 2,250 k-points): 2.2 min on 4 vCPUs (Intel Xeon).", "r²SCAN single point with electric field gradients on a coarser k-mesh as a check (10 atoms, 968 k-points): 87 s on 4 vCPUs (Intel Xeon).", "r²SCAN single point (10 atoms, 486 k-points): 30 s on 4 vCPUs (AMD EPYC).", "Together these used 17 vCPU-minutes."]}}